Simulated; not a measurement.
{"formula": "Sr4Zr3TiO12", "space_group": "P-1", "property": "point defect", "of": {"defect": "Al on Zr's site", "site": ["Zr", "1b", 0, 0, 0.5]}, "method": {"name": "HSE06 supercell at one k-point, with the atoms held where r²SCAN left them after a search in PBEsol, and corrected for its size", "program": "VASP 6.6.1, with our DFT code for the band gap and the permittivities, and pydefect 0.10.1 for the correction", "known_error": "Only two deep acceptors' levels were checked, which were 0.06 and 0.13 eV deeper than measured; it binds localised holes less deeply than our study in r²SCAN, by up to 2 eV in the widest gaps."}, "notes": ["This Al has no valence electron left to give once the defect's charge is −1, so at +1 the further holes are on the host's atoms. Only the nearest neighbours are listed, so longer bonds may be left out.", "In such a compound of Ti, HSE06's gap may be too wide as well as too narrow, and the levels' depths err with it.", "The remaining notes are on the crystal's structure and ground state.", "In a wide-gap oxide of Ti, V, Nb, Ta, Mo or W, the gap in r²SCAN is typically 0 to 15% below the measured edge of absorption, by our tests."], "caution": "Some of these results are doubtful; see the notes after them.", "values": {"host_band_gap_eV": 4.24, "stable_charges": [1, -1], "transition_levels": [{"charges": "+1/-1", "above_valence_band_eV": 0.94, "below_conduction_band_eV": 3.3}]}, "structure": {"cell": {"a": 5.736, "b": 5.742, "c": 8.138, "alpha": 89.94, "beta": 89.97, "gamma": 89.94}, "sites": [["Sr", "2i", 0.0022, 0.4805, 0.7416], ["Sr", "2i", 0.4975, 0.9778, 0.7421], ["Zr", "1a", 0, 0, 0], ["Zr", "1b", 0, 0, 0.5], ["Zr", "1e", 0.5, 0.5, 0], ["Ti", "1h", 0.5, 0.5, 0.5], ["O", "2i", 0.0636, 0.9849, 0.2511], ["O", "2i", 0.2023, 0.7017, 0.9663], ["O", "2i", 0.2417, 0.7264, 0.5309], ["O", "2i", 0.2735, 0.241, 0.5287], ["O", "2i", 0.2985, 0.2022, 0.9694], ["O", "2i", 0.4424, 0.4916, 0.2592]], "relaxed_in": "r²SCAN", "starting_structure": "a calculated one from the Materials Project"}, "ground_state": {"method": "r²SCAN", "program": "our DFT code", "energy_above_hull_meV_per_atom": 14, "magnetic_order": "none"}, "notes_on_the_results": {"notes": ["Charges from +3 to −1 were calculated, in a supercell of 80 atoms whose images lie 11.5 Å apart. There, at one mean-value k-point, away from Γ, VASP relaxed 18 defect structures with PBEsol, and then, with r²SCAN, the best at each charge that the defect held. A relaxation stops, often at its first step in the second functional, once it is predicted to gain under 4 meV more in the first or 8 meV in the second, and that gain is counted. One that runs out of steps may have up to 50 meV left. The size correction (after Kumagai and Oba) uses a static permittivity of 65 to over 200 by axis. Of three sites it is on the one that is lowest at a charge of −1, by 0.01 and 0.28 eV in PBEsol. Its other charges were started only there, and on another site its levels may differ.", "VASP then ran HSE06 on three of the defect's structures and on the perfect cell, with the atoms held. Those are the states that were stable in r²SCAN or might become so, and the hybrid hasn't tested any other charge. The valence-band top is the perfect cell's highest level, moved by r²SCAN's step from its k-point to the true top, and the gap of 4.2 eV is HSE06's by our DFT code.", "As the Fermi level rises through the gap, the defect's charge goes from +1 to −1. (+1/−1) lies 0.94 eV above the valence-band top and 3.30 eV below the conduction-band bottom. It takes more than one electron at once (negative U), and there the charge 0 lies 0.18 eV higher.", "Counting from the valence-band top, the study from r²SCAN's energies, in the same gap, has (+1/0) unsettled at 0.63 eV; (0/−1) at 1.00 eV. That study's energy at a charge of 0 isn't plain r²SCAN's, whose self-interaction tends to spread a carrier. The trapped hole's energy is taken from its orbital, as calculated in the same structure without that carrier.", "At a charge of −1, it has 6 O at 1.90 to 2.03 Å, where Zr had 6 O at 2.06 to 2.11 Å. At a charge of +1, it has 6 O at 1.80 to 2.12 Å, where Zr had 6 O at 2.06 to 2.11 Å, and lies 0.3 Å off the site, and one O atom has moved 0.8 Å off its site, and two O have formed a bond of 1.56 Å.", "At a charge of +1, HSE06 leaves a force of 1.1 eV/Å, net of any in the perfect cell, on an atom, so that state might gain up to some tenths of an eV by relaxing. With self-interaction taken out, the study in r²SCAN traps a hole 1.00 eV from the valence-band top, at a charge of 0. Methods can differ by half an eV or more on such a carrier, even on one structure."]}, "run_times": {"this_property": ["Our DFT code, r²SCAN single point (20 atoms, 36 k-points): 22 s on 4 vCPUs (Intel Xeon Platinum 8488C).", "Our DFT code, HSE06 single point (20 atoms, 24 k-points): 62 s on 16 vCPUs (AMD EPYC).", "Our DFT code, r²SCAN single point with band energies (20 atoms, 64 k-points, bands at 4 k-points): 23 s on 4 vCPUs (Intel Xeon Platinum 8488C).", "Our DFT code, r²SCAN DFPT Γ-point phonons, permittivity and Born charges with their ground state (20 atoms, 36 k-points, further k-points of its own for the field's response): 3.0 min on 4 vCPUs (Intel Xeon 6975P-C).", "Our DFT code, r²SCAN DFPT Γ-point phonons with their ground state (20 atoms, 150 k-points): 2.1 min on 16 vCPUs (AMD EPYC).", "pydefect, finite-size charge corrections, 26 runs: 2 to 3 s each on 4 vCPUs (AMD EPYC), summing to 65 s.", "Its runs, timed or not, include those on the perfect crystal, and the semilocal search for the defect's structures."]}}